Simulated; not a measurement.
{"formula": "Nb2PtSn", "space_group": "P4/mmm", "property": "plasma frequency and Fermi velocity", "method": {"name": "r²SCAN", "program": "The DFT code and BoltzTraP2 26.3.1", "known_error": "In our tests on 28 metals, its plasma frequencies missed the measured ones by 13% in the median and were mostly too high, most of all in the magnets Fe and FeSn, at 1.7 and 2.6 times the measured."}, "notes": ["BoltzTraP2 interpolated the bands from 273 irreducible k-points. The sums over the Fermi surface are at 300 K, without spin–orbit coupling. The plasma frequency is Drude's, unscreened. All electrons are taken to have one mean free path λ, which isn't calculated. Correlations that make electrons heavier are left out."], "values": {"plasma_frequency_eV": 4.95, "rms_fermi_velocity_1e5_m_per_s": 5.0, "resistivity_times_mean_free_path_1e-16_ohm_m2": 10.9, "lowest_plasma_frequency_eV": 3.51, "highest_plasma_frequency_eV": 5.54, "resistivity_times_mean_free_path_along_best_axis_1e-16_ohm_m2": 8.83, "resistivity_times_mean_free_path_along_worst_axis_1e-16_ohm_m2": 20.4}, "structure": {"cell": {"a": 3.993, "c": 4.45}, "sites": [["Nb", "2e", 0, 0.5, 0.5], ["Pt", "1a", 0, 0, 0], ["Sn", "1c", 0.5, 0.5, 0]], "relaxed_in": "r²SCAN", "starting_structure": "a calculated one from the Alexandria database"}, "ground_state": {"method": "r²SCAN", "program": "dft", "energy_above_hull_meV_per_atom": 72, "magnetic_order": "none"}, "notes_on_the_results": {"notes": ["The plasma frequency is 5.54 eV in the ab plane and 3.51 along c, with a root mean square of 4.95. On their own k-mesh, these sums have 0.67 states per eV and atom at the Fermi level.", "The resistivity times λ is 8.83 × 10⁻¹⁶ Ω m² in the ab plane and 20.4 along c, with a harmonic mean of 10.9."]}, "run_times": {"this_property": ["r²SCAN single point with band energies, 3 runs (4 atoms, 588 k-points): from 7 s (bands at 112 k-points) to 12 s (bands at 320 k-points) on 4 vCPUs (AMD EPYC), summing to 28 s.", "BoltzTraP2, band interpolation and Boltzmann transport, 2 runs (4 atoms, 4 bands): 8 s (112 irreducible k-points) and 8 s (273 irreducible k-points) on 4 vCPUs (AMD EPYC).", "Together these used 2.9 vCPU-minutes."]}}